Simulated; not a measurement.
{"formula": "MgGaBi", "space_group": "F-43m", "property": "refractive index and optical absorption", "method": {"name": "r²SCAN+rVV10 by independent particles, moved to HSE06's gap, without excitons, local fields, phonons or spin–orbit coupling", "program": "dft", "known_error": "In our test on PbTe, whose gap spin–orbit coupling nearly closes, this method falsely made it a solar cell of 28% efficiency."}, "notes": ["Coordinates of k are in the reciprocal axes of the conventional cell.", "The remaining notes are on the crystal's structure and ground state.", "Without spin–orbit coupling, the gap in r²SCAN+rVV10 of a compound of Pb, Bi or Po can be far wider than the real one, as it is in PbTe and Bi₂Te₃.", "With spin–orbit coupling a gap in r²SCAN+rVV10 is usually too narrow, so it needn't be nearer the real one than the gap without."], "caution": "Some of these results are doubtful; see the notes after them.", "structure": {"cell": {"a": 6.81}, "sites": [["Mg", "4a", 0, 0, 0], ["Ga", "4c", 0.25, 0.25, 0.25], ["Bi", "4d", 0.75, 0.75, 0.75]], "relaxed_in": "r²SCAN+rVV10", "starting_structure": "a calculated one from the Alexandria database"}, "values": {"refractive_index_at_long_wavelengths": 9.23, "electronic_permittivity": 85.2, "refractive_index_at_589_nm": 1.45, "abbe_number": null, "onset_of_direct_absorption_at_1_per_μm_eV": 0.55, "onset_above_band_gap_eV": 0.14, "onset_of_direct_absorption_at_10_per_μm_eV": 0.8, "direct_absorption_at_589_nm_per_μm": 130, "efficiency_of_an_ideal_solar_cell_0.5_μm_thick_by_direct_absorption_percent": 9.9}, "ground_state": {"method": "r²SCAN+rVV10", "program": "dft", "energy_above_hull_meV_per_atom": 155, "magnetic_order": "none"}, "notes_on_the_results": {"notes": ["The value of refractive_index_at_long_wavelengths lies beyond what a crystal can have, so it's doubtful.", "Spin–orbit coupling takes much of HSE06's gap, so this spectrum, which lacks it, may be far from the real one.", "Every transition is moved up by 0.15 eV, which makes the least direct gap 0.53 eV, as in HSE06. The band gap in HSE06 is 0.41 eV, and without phonons nothing is absorbed between the two.", "The transition across r²SCAN+rVV10's least direct gap, at a point near k = (0.36, 0.36, 0), is allowed: its Kane energy 2|p|²/m is 2.34 eV, as a mean over polarisations.", "Up to 8 eV, the mean ε₂, smoothed by 0.1 eV, has peaks of 272 at 1.1 eV and 11 at 4.7 eV.", "Light of 589 nm lies above the direct gap, so the index there is the real part of a complex one, which we haven't tested and which can change fast with the wavelength. The index doesn't rise from 656 nm to 486, where it is 2.05 and 0.89, so it has no Abbe number.", "Sunlight (AM1.5G) offers 66.9 mA/cm² above the band gap of 0.41 eV, of which a film 500 nm thick on a mirror, with no reflection at its front, absorbs 64.7 by direct transitions. With only the radiative loss of a perfect absorber with that gap, a film's efficiency would be 9.9%.", "Spin–orbit coupling, which is left out, leaves little or no band gap, and may move the onsets too. A solar cell's efficiency could be far from this one.", "The onsets share the error of HSE06's gap. In our tests on 27 semiconductors to which it gave under 1 eV, HSE06 missed the measured gap by 0.2 eV on average."]}, "run_times": {"this_property": ["HSE06 single point with band energies, 4 runs (3 atoms, 6×6×6 k-mesh): from 7 s (bands at 10 k-points) to 18 s (bands at 11 k-points) on 16 vCPUs, summing to 47 s.", "r²SCAN+rVV10 single point with independent-particle optics (3 atoms, 432 k-points, 35 bands, k·p interpolation between the k-points): 16 s on 4 vCPUs (Intel Xeon).", "r²SCAN+rVV10 single point with independent-particle optics (3 atoms, 432 k-points, 1 k-point for the optics, 5 empty bands): 8 s on 4 vCPUs (Intel Xeon).", "Together these used 14 vCPU-minutes."]}}